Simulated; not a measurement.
{"formula": "Mg2CdZnO4", "space_group": "I-42m", "property": "point defect", "of": {"defect": "Al on Mg's site"}, "method": {"name": "r²SCAN supercell at one k-point, searched from several starting structures in PBEsol, corrected for its size, and set against HSE06's band edges", "program": "VASP 6.6.1, with our DFT code for the band edges and the permittivity, and pydefect 0.10.1 for the correction"}, "notes": ["Charges from +1 to −1 were calculated, in a supercell of 80 atoms whose images lie 10.4 Å apart. There, at one mean-value k-point, away from Γ, VASP relaxed seven defect structures with PBEsol, and then, with r²SCAN, the best at each charge that the defect held. A relaxation stops, often at its first step in the second functional, once it is predicted to gain under 4 meV more in the first or 8 meV in the second, and that gain is counted. One that runs out of steps may have up to 50 meV left. The size correction (after Kumagai and Oba) uses a static permittivity of 7.2 to 7.5 by axis.", "The remaining notes are on the crystal's structure and ground state.", "The gap of an oxide of Zn, Cd, In or tetravalent Sn in r²SCAN is often half the real one."], "caution": "Some of these results are doubtful; see the notes after them.", "values": {"host_band_gap_eV": 2.99, "stable_charges": [1, 0], "further_charges_may_be_stable": true, "transition_levels": [{"charges": "+1/0", "above_valence_band_eV": 2.92, "below_conduction_band_eV": 0.07, "kind": "shallow donor"}], "formation_energy_with_fermi_level_at_valence_band_top_eV": {"+1": -2.51, "0": 0.41}, "formation_energy_with_fermi_level_in_mid_gap_eV": -1.02, "growth_for_these_energies": {"favours_the_defect": "most", "chemical_potentials_from_elements_at_0_K_eV": {"Al": -4.73, "Mg": -3.43}, "in_equilibrium_with": ["the phases into which the crystal would decompose, in its place", "elemental Cd", "solid CdO from the Materials Project", "solid MgO from the Materials Project", "solid ZnO from the Materials Project", "solid ZnAl₂O₄ from the Materials Project"]}}, "structure": {"cell": {"a": 4.707, "c": 9.241}, "sites": [["Mg", "4d", 0, 0.5, 0.25], ["Cd", "2a", 0, 0, 0], ["Zn", "2b", 0, 0, 0.5], ["O", "8i", 0.2304, 0.2304, 0.3649]], "relaxed_in": "r²SCAN", "starting_structure": "a calculated one from the Alexandria database"}, "ground_state": {"method": "r²SCAN", "program": "our DFT code", "energy_above_hull_meV_per_atom": 99, "magnetic_order": "none"}, "notes_on_the_results": {"notes": ["Aligned by the mean electrostatic potential, HSE06's valence-band top lies 0.83 eV below r²SCAN's, and its conduction-band bottom 0.26 eV above r²SCAN's, whose gap is 1.90 eV with the supercell's settings. Unless it is said below, a deep level stays put while those edges move, so its depth changes by that edge's shift.", "The level (+1/0) is shallow: no deeper state of its electron was found by a search that began in PBEsol, and a hydrogen-like model with a calculated band mass of 0.28 free-electron masses binds it by roughly 0.071 eV.", "At a charge of +1, it has 4 O at 1.80 Å, where Mg had 4 O at 1.98 Å.", "These energies put the crystal 99 meV per atom above its competing phases of other formulas, so it is taken as level with them, which narrows the chemical potentials' range or fixes them.", "At a charge of −1 the extra electrons spread widely from each of the search's usual starting structures that settled in PBEsol, whose conduction band lies too low. So two distorted starting structures were relaxed again at a k-point where that band lies 1.02 eV higher. None gave a settled structure with those electrons localised in the gap. A DX centre isn't ruled out.", "O₂ is taken as no richer than at 1000 K and 1 bar, and all else is at 0 K. With the Fermi level less than 2.51 eV above the valence-band top its energy is below zero, so it would form until it had pushed the Fermi level back. No growth is in equilibrium with so unstable a crystal. Its own atoms' chemical potentials are on average 0.10 eV higher than those that are used, and one element's may be many times that, which would shift the formation energies, but not the levels.", "Only the nearest neighbours are listed, so longer bonds may be left out. HSE06 often makes so wide a gap too narrow, by a few tenths of an eV or, in the widest, by over 2 eV, so levels may lie further from one edge or both than is given, and one just inside the true gap may be missed. The edges' error also passes into the formation energies of charged states, and of those with a shallow or localised carrier."], "on_the_method": {"known_error": "Twenty donors' levels were 0.15 eV from measured ones on average, but the seven deeper than 0.1 eV were 0.4 off and the worst 1.4; formation energies were 0.5 eV off for Schottky and Frenkel pairs, nearly all in halides, and a like calculation of neutral oxygen vacancies was 0.8 eV off."}}, "run_times": {"this_property": ["Our DFT code, r²SCAN single point (8 atoms, 5×5×5 k-mesh): 4 s on 4 vCPUs (AMD EPYC 9R45).", "Our DFT code, HSE06 single point with band energies (8 atoms, 5×5×5 k-mesh, bands at 1 k-point): 26 s on 16 vCPUs (Intel Xeon).", "Our DFT code, r²SCAN single point with band energies (8 atoms, 6×6×6 k-mesh, bands at 4 k-points): 7 s on 4 vCPUs (Intel Xeon).", "Our DFT code, r²SCAN DFPT Γ-point phonons, permittivity and Born charges with their ground state (8 atoms, 128 k-points, further k-points of its own for the field's response): 39 s on 4 vCPUs (AMD EPYC).", "pydefect, finite-size charge corrections, 6 runs: 2 to 3 s each on 4 vCPUs (AMD EPYC), summing to 16 s.", "Its runs, timed or not, include those on the perfect crystal, and any on an element, but not those behind its hull of competing phases."]}}